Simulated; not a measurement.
{"formula": "RaMg2S3", "space_group": "Immm", "property": "spin–orbit splittings at the band edges", "method": {"name": "r²SCAN with spin–orbit coupling", "program": "dft", "known_error": "In our tests on 11 semiconductors with no atom heavier than tellurium, r²SCAN's split-off energies were typically 5% under the measured ones (in Carrier and Wei, arXiv:cond-mat/0403409), while its gaps are usually too narrow, and its spin splittings have had only one test against measurement (Sakano et al., arXiv:1205.3005)."}, "notes": ["The bands, and so the gap, were made self-consistent with spin–orbit coupling, with no atom moved.", "The crystal has an inversion, which with time reversal keeps every level twofold, so no band's spins are split.", "Coordinates of k are in the reciprocal axes of the conventional cell.", "The remaining notes are on the crystal's structure and ground state.", "Nearly all the compounds of Ra from which the hull is built are copies of like elements' compounds, so a missing competing phase is likelier than usual.", "The gap in r²SCAN is typically 20 to 30% too narrow, by our tests."], "values": {"r²SCAN_gap_without_the_coupling_eV": 2.68, "r²SCAN_gap_with_the_coupling_eV": 2.68, "valence_top_at": "Γ", "conduction_bottom_at": "zone-boundary point k = (0, 0, 1)", "valence_spin_splitting_meV": 0, "valence_spin_splitting_coefficient_α_eV_Å": 0, "conduction_spin_splitting_meV": 0, "conduction_spin_splitting_coefficient_α_eV_Å": 0}, "structure": {"cell": {"a": 4.207, "b": 5.25, "c": 12.996}, "sites": [["Ra", "2a", 0, 0, 0], ["Mg", "4i", 0, 0, 0.3097], ["S", "2c", 0.5, 0.5, 0], ["S", "4j", 0.5, 0, 0.2048]], "relaxed_in": "r²SCAN", "starting_structure": "a guess, made by putting other elements into another crystal's structure, with its cell estimated from like compounds, by learned potentials and a fit to DFT's volumes"}, "ground_state": {"method": "r²SCAN", "program": "dft", "energy_above_hull_meV_per_atom": 9, "magnetic_order": "none"}, "notes_on_the_results": {"notes": ["Without the coupling, neither edge is a threefold level that lies clear of the other bands, so no split-off energy is given."]}, "run_times": {"this_property": ["r²SCAN+SOC single point with band energies (6 atoms, 72 k-points, with a search for the band edges over many further k-points): 25 s on 16 vCPUs (Intel Xeon)."]}}